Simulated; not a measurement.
{"formula": "Ba6IrPd", "space_group": "C2/m", "property": "Bader charges", "method": {"name": "r²SCAN+rVV10, with Bader's analysis of the density", "program": "our DFT code", "known_error": "In our tests on over 100 crystals, our DFT code's and VASP's mean charges of an element differed by 0.01 e in the median, and by about 0.3 e at most, in perchlorates, where our DFT code's match a calculation with all the electrons."}, "notes": ["Sites are numbered by element in the order of the structure's list, and are given only where an element's atoms differ by 0.05 e or more.", "A Bader charge is not an oxidation state: in a salt it's usually smaller, and in an alloy it also counts how the atoms share the space.", "Our own script averages the atoms' charges, and gives any maximum of the density on a bond between two like atoms of a non-metal or metalloid to those atoms.", "Electrons between the atoms, as in an electride, count as an atom's unless the density has a maximum there.", "The values leave out spin–orbit coupling."], "structure": {"cell": {"a": 7.741, "b": 13.542, "c": 7.73, "beta": 107.68}, "sites": [["Ba", "4i", 0.2482, 0, 0.7602], ["Ba", "8j", 0.2377, 0.1543, 0.245], ["Ir", "2a", 0, 0, 0], ["Pd", "2d", 0, 0.5, 0.5]], "relaxed_in": "r²SCAN+rVV10", "starting_structure": "a calculated one from the Open Quantum Materials Database"}, "values": {"mean_charges_e": {"Ba": 0.63, "Ir": -2.1, "Pd": -1.67}, "charges_of_unlike_sites_e": {"Ba1": 0.4, "Ba2": 0.74}, "mean_basin_volumes_Å3": {"Ba": 49.4, "Ir": 44.8, "Pd": 44.6}}, "ground_state": {"method": "r²SCAN+rVV10", "program": "our DFT code", "energy_above_hull_meV_per_atom": 14, "magnetic_order": "none"}, "run_times": {"this_property": ["Our DFT code, r²SCAN+rVV10 single point with Bader charges (8 atoms, 294 k-points): 23 s on 16 vCPUs (AMD EPYC)."]}}